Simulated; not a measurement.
{"title": "Co-reactant's ligand exchange, on α-cristobalite SiO₂(101) with 4.9 single silanols per nm²: first Hf(NEtMe)₄ binds at O–H and loses NEtMe as HNEtMe; and in this step H₂S replaces the grafted group's NEtMe with SH, releasing HNEtMe", "sort": "co-reactant's ligand exchange", "process": "Steps of this sort occur in a co-reactant's half-cycle of atomic layer deposition. These molecules and this surface are one of many combinations that were calculated for comparison, and need not be a working process.", "equation": "O–Hf(NEtMe)₃* + H₂S → O–Hf(NEtMe)₂(SH)* + HNEtMe", "notation": "A star marks what is bound to the surface. The atoms before a grafted atom count the surface's hydrogens that its ligands have taken, and it may be bonded to more. NEtMe is ethylmethylamido.", "surface": "α-cristobalite SiO₂(101) with 4.9 single silanols per nm², carrying the product of O–H* + Hf(NEtMe)₄ → O–Hf(NEtMe)₃* + HNEtMe. Its Hf atom is bonded to one O and one OH of the face's own", "molecules": ["Hf(NEtMe)₄, tetrakis(ethylmethylamido)hafnium (TEMAH)", "H₂S, hydrogen sulfide", "HNEtMe, ethylmethylamine"], "series": [{"series": "on α-cristobalite SiO₂(101) with 4.9 single silanols per nm²: first M(NEtMe)₄ binds at O–H and loses NEtMe as HNEtMe; and in this step H₂S replaces the grafted group's NEtMe with SH, releasing HNEtMe", "what_changes": "the central atom M", "here": "Hf"}, {"series": "on α-cristobalite SiO₂(101) with 4.9 single silanols per nm²: first HfL₄ binds at O–H and loses L as HL; and in this step H₂S replaces the grafted group's L with SH, releasing HL", "what_changes": "the ligand L", "here": "NEtMe"}, {"series": "on α-cristobalite SiO₂(101) with 4.9 single silanols per nm²: first Hf(NEtMe)₄ binds at O–H and loses NEtMe as HNEtMe; and in this step HY replaces the grafted group's NEtMe with Y, releasing HNEtMe", "what_changes": "the molecule HY", "here": "H₂S"}], "method": {"slab": "The slab was cut from the bulk crystal, with two sheets of tetrahedra. Its lowest layers are held at the bulk's places, and their cut bonds are capped with H. Its top was annealed with the learned potential PET-MAD-S 1.6, and r²SCAN+rVV10 then chose among several forms. The cell has r²SCAN+rVV10's own lattice constants. For this record DFT relaxed all but the 40 held atoms of the slab's 148 (HfSi₃₂C₉H₃₉N₃O₆₄), in a periodic cell of 12.86 by 12.86 Å at 99° (1.63 nm²) that is 27.5 Å high.", "dft": "Plane-wave PAW DFT in our DFT code, with a cutoff of 540 eV (around which the plane waves fade out), the Γ point alone, Gaussian smearing of 0.01 eV and a dipole correction. Each gas is one molecule in a box, at the same cutoff. Structures were converged on r²SCAN+rVV10's own forces, to 0.03 eV/Å unless a doubt says otherwise, by our optimiser, in which a learned potential only chooses the next point. Each energy is then a single point with a search for lower electronic states, magnetic ones included. The values in HSE06-D3(BJ), rev-vdW-DF2, RPBE and ωB97M-V are such single points on r²SCAN+rVV10's structures, and not those methods' own minima or saddles. RPBE has no dispersion term, so can put a state that dispersion binds, as it does a large adsorbed molecule, far too high.", "search": "Paths were searched with the potential PET-MAD (PET-MAD-S 1.6, learned from r²SCAN without spin), with D3(BJ) added. From 9 choices of reacting atoms it relaxed 224 poses with the bonds half made, tried to climb from 35 of them to saddles, and drove the bonds from 20 other starts, and found 37 paths, repeats included. The choices were of these sorts: at the grafted Hf, with the molecule's hydrogen going straight to the NEtMe; at the grafted Hf, with the molecule's proton passed on by an OH bonded to one Si; at the grafted Hf, with the molecule's proton passed on by an OH bonded to one Hf and one Si. A second learned potential made 188 further searches for saddles and relaxed 200 poses of the adsorbed gas. The path that is given began as the second potential's proposal. 5 of the lowest paths were then tried in DFT. The record gives one that runs downhill from the gas if there is one, and otherwise the lowest, preferring those without side reactions. Each saddle has a negative curvature in DFT, and was followed down on both sides. A lower path, or another reaction altogether, may exist. Any barrier between the gas and the path's start wasn't searched for in DFT.", "zero_point_terms": "They are harmonic, from the vibrations of 17 atoms at and around the reacting bonds, with all the others held. Each is for r²SCAN+rVV10's own states, and needn't suit a method whose value is between others. None is given for a value whose free molecule isn't wholly among those atoms.", "warnings": "The optimiser's points go through the program's interface for dynamics, which can warn of a trajectory's energy whenever the search jumps to an unrelated structure. A real change of electronic state at a given structure shows against its single point, and is then listed as a doubt."}, "known_errors": ["This sort of step missed our check against measurements. Against 4 measured apparent activation energies, of silanes with silica's OH and of water with Al–CH₃, with zero-point terms added, r²SCAN+rVV10 was off by 0.27 eV on average (31% of their mean size), and too low in 2. On the same structures the error was 0.26 eV (30%) in HSE06-D3(BJ), 0.28 eV (33%) in rev-vdW-DF2, 0.48 eV (56%) in RPBE. Of 5 differences over 0.3 eV between those cases, r²SCAN+rVV10 had the right sign in 3, and was off by 0.45 eV (55%) on average. One reference was measured in supercritical CO₂, and one is our slope through two measured rates. No barrier of a metal precursor, or on a nitride, was checked. As a rough test of energies, one molecule's ligand exchanges in r²SCAN+rVV10 released this share of a whole cycle's measured heat, which includes the film's condensation: 72% for Al₂O₃.", "In 97 random steps of this kind, searched with one potential, a second search with twice the tries found a path more than 0.1 eV lower, or one with no barrier, in 16, where barriers averaged 0.9 eV. Three slower ones hadn't ended, and neither search can find a mechanism that wasn't among its routes.", "On our structures, mostly of non-metals, VASP's single points repeated 133 of r²SCAN+rVV10's barriers to 0.008 eV on average (1% of their mean size), and 159 reaction energies to 0.012 eV (1%). A finer k-mesh moved such values by under 0.01 eV on average (under 1%), and by 0.17 eV at most.", "Energies are electronic ones, extrapolated to no smearing, with no zero-point, thermal or entropy terms and no spin–orbit coupling. They hold for this slab and coverage, and the slab's size wasn't varied for this case."], "doubts": ["Some of these results are doubtful; see the notes after them."], "reacting_bonds": {"site_and_mechanism": "at the grafted Hf, with the molecule's hydrogen going straight to the NEtMe", "bonds_to_form": ["H150–N127", "Hf112–S149"], "bonds_to_break": ["S149–H150"], "bonds_free_to_break_or_stay": ["Hf112–N127"]}, "outcome": "Two saddles were found on the path. The path's largest rise is from the path's end to the products apart.", "values": [{"quantity": "barrier", "definition": "The energy of saddle 2 less that of the adsorbed complex. It's the path's largest rise from a minimum to a later saddle. The path itself starts 0.11 eV above the latter, and no barrier between those two was calculated. In HSE06-D3(BJ), RPBE and ωB97M-V, another of the path's saddles or minima gives a larger value, which is the one given.", "eV": {"r²SCAN+rVV10": 0.41, "HSE06-D3(BJ)": 0.41, "rev-vdW-DF2": 0.42, "RPBE": 0.42, "ωB97M-V": 0.53}, "agreement": "The slab's 4 methods with dispersion span 0.12 eV, or 29% of r²SCAN+rVV10's value.", "zero_point_term_to_add_eV": {"r²SCAN+rVV10": 0.05}}, {"quantity": "saddle's energy from the gas", "definition": "The energy of saddle 2 less that of the reactants apart. It's negative where the saddle lies below the gas's level. In HSE06-D3(BJ), RPBE and ωB97M-V, another of the path's saddles or minima gives a larger value, which is the one given.", "eV": {"r²SCAN+rVV10": -0.07, "HSE06-D3(BJ)": -0.1, "rev-vdW-DF2": -0.03, "RPBE": 0.5, "ωB97M-V": 0.07}, "agreement": "The slab's 4 methods with dispersion disagree on the sign, and span 0.17 eV. RPBE, without dispersion, has the opposite sign to r²SCAN+rVV10.", "zero_point_term_to_add_eV": {"r²SCAN+rVV10": 0.13}}, {"quantity": "reverse barrier", "definition": "The energy of saddle 2 less that of the path's end. It's the largest such rise on the way back from the path's end. In HSE06-D3(BJ), RPBE and ωB97M-V, another of the path's saddles or minima gives a larger value, which is the one given.", "eV": {"r²SCAN+rVV10": 0.6, "HSE06-D3(BJ)": 0.66, "rev-vdW-DF2": 0.54, "RPBE": 0.66, "ωB97M-V": 0.73}, "agreement": "The slab's 4 methods with dispersion span 0.19 eV, or 32% of r²SCAN+rVV10's value.", "zero_point_term_to_add_eV": {"r²SCAN+rVV10": -0.08}}, {"quantity": "largest rise", "definition": "Each method's own largest rise from one state to a later one, between the reactants and the products, among the states that it calculated. In r²SCAN+rVV10 it's from the path's end to the products apart.", "eV": {"r²SCAN+rVV10": 0.45, "HSE06-D3(BJ)": 0.46, "rev-vdW-DF2": 0.42, "RPBE": 0.5, "ωB97M-V": 0.53}, "agreement": "The slab's 4 methods with dispersion span 0.11 eV, or 24% of r²SCAN+rVV10's value."}, {"quantity": "adsorption energy", "definition": "The energy of the adsorbed complex less that of the reactants apart. It's negative where the gas binds, before it reacts. Only places near the reacting sites were searched.", "eV": {"r²SCAN+rVV10": -0.48, "HSE06-D3(BJ)": -0.51, "rev-vdW-DF2": -0.45, "RPBE": 0.08, "ωB97M-V": -0.46}, "agreement": "The slab's 4 methods with dispersion agree on the sign, and span 0.06 eV, or 12% of r²SCAN+rVV10's value. RPBE, without dispersion, has the opposite sign to r²SCAN+rVV10.", "zero_point_term_to_add_eV": {"r²SCAN+rVV10": 0.07}}, {"quantity": "reaction energy", "definition": "The energy of the products apart less that of the reactants apart. It's negative where the step releases energy. The surface after was relaxed from this path's end, and may not be in its lowest form.", "eV": {"r²SCAN+rVV10": -0.22, "HSE06-D3(BJ)": -0.29, "rev-vdW-DF2": -0.17, "RPBE": -0.68, "ωB97M-V": -0.2}, "agreement": "The slab's 4 methods with dispersion agree on the sign, and span 0.12 eV, or 55% of r²SCAN+rVV10's value. RPBE, without dispersion, has the same sign as r²SCAN+rVV10."}, {"quantity": "reaction energy to the lowest product found", "definition": "The same equation's energy, to the lowest product of a separate search over sites and conformers, which a learned potential proposed and DFT relaxed. No path to that product was calculated. This case's series take this value. Its route or site, before it relaxed: at the grafted Hf, with the molecule's hydrogen going straight to the NEtMe. In it Hf112 is bonded to O98, N127, N139, O104 and S149; S149 is bonded to H151 and Hf112.", "eV": {"r²SCAN+rVV10": -0.48, "HSE06-D3(BJ)": -0.57, "rev-vdW-DF2": -0.46, "RPBE": -0.99, "ωB97M-V": -0.43}, "agreement": "The slab's 4 methods with dispersion agree on the sign, and span 0.14 eV, or 29% of r²SCAN+rVV10's value. RPBE, without dispersion, has the same sign as r²SCAN+rVV10."}, {"quantity": "reaction energy before anything leaves", "definition": "The energy of the path's end less that of the reactants apart.", "eV": {"r²SCAN+rVV10": -0.67, "HSE06-D3(BJ)": -0.76, "rev-vdW-DF2": -0.57, "RPBE": -0.16, "ωB97M-V": -0.66}, "agreement": "The slab's 4 methods with dispersion agree on the sign, and span 0.19 eV, or 28% of r²SCAN+rVV10's value. RPBE, without dispersion, has the same sign as r²SCAN+rVV10.", "zero_point_term_to_add_eV": {"r²SCAN+rVV10": 0.21}}, {"quantity": "desorption energy of what leaves", "definition": "The energy of the products apart less that of the path's end. It includes the surface's relaxation afterwards, and no barrier to it was searched for.", "eV": {"r²SCAN+rVV10": 0.45, "HSE06-D3(BJ)": 0.46, "rev-vdW-DF2": 0.4, "RPBE": -0.52, "ωB97M-V": 0.46}, "agreement": "The slab's 4 methods with dispersion agree on the sign, and span 0.06 eV, or 13% of r²SCAN+rVV10's value. RPBE, without dispersion, has the opposite sign to r²SCAN+rVV10."}], "notes": ["The first search's path had its top at -0.07 eV from the reactants apart in r²SCAN+rVV10, and a saddle at which none of the step's bonds was clearly changing. So the search was repeated from another seed. That gave a path whose saddles and end reach -0.07 eV, and whose last energy, with any further reactions, is -0.22 eV. It was less sound or not clearly better, so this record gives the first. The first's last energy is -0.22 eV.", "No rate is given, since the barrier or the vibrations that were calculated don't support one."], "states": {"about": "All of these are r²SCAN+rVV10's, unless a key names another method. An atom's number is its place in the cell, and a bonded neighbour is any atom within about 1.3 times the sum of the covalent radii, which at a saddle can be a mere contact. Energies count from the surface before the step, with any arriving gas far away. An imaginary wavenumber is from DFT's curvature along a direction that the optimiser's model gave, so its size is a lower limit. Stiff vibrations are the harmonic ones above 1300 cm⁻¹, of the atoms around the reacting bonds alone. A slab's gap and edges are those of the whole thin slab at its k-points, surface states and underside included, so they aren't the material's own. Where a molecule has no bound empty level, its LUMO is a state of its box. The dipole is the whole cell's, and is positive where its positive end is on top.", "in_order": [{"state": "the surface before the step", "is": "a minimum", "lengths_Å": {"Hf112–N127": 2.03}, "bonded_neighbours_Å": {"Hf112": "O98 1.99, O104 2.53, N127 2.03, N139 2.04, N115 2.11", "N127": "C128 1.45, C126 1.46, Hf112 2.03"}, "bader_charges_e": {"Hf112": 2.52, "N127": -1.25}, "gap_eV": {"r²SCAN+rVV10": 3.57, "HSE06-D3(BJ)": 4.36}, "band_edges_from_the_vacuum_eV": {"r²SCAN+rVV10": {"highest_filled": -4.76, "lowest_empty": -1.2}, "HSE06-D3(BJ)": {"highest_filled": -5.38, "lowest_empty": -1.02}}, "dipole_e_Å": 0.29}, {"state": "the arriving gas", "is": "a molecule of H₂S", "lengths_Å": {"S149–H150": 1.34}, "stiff_vibrations_per_cm": [2703, 2716], "bonded_neighbours_Å": {"S149": "H151 1.34, H150 1.34", "H150": "S149 1.34"}, "bader_charges_e": {"S149": 0.05, "H150": -0.03}, "homo_lumo_gap_eV": {"r²SCAN+rVV10": 6.17, "HSE06-D3(BJ)": 6.44}}, {"state": "the adsorbed complex", "is": "a minimum off the path, the lowest that was found with the gas whole, which may lie at another site", "energy_eV": -0.48, "lengths_Å": {"S149–H150": 1.35, "S149–H108": 2.27, "H150–O106": 2.33}, "bonded_neighbours_Å": {"O106": "H110 0.96, Si83 1.64", "H108": "O104 0.98", "S149": "H151 1.35, H150 1.35", "H150": "S149 1.35"}, "bader_charges_e": {"O106": -1.45, "H108": 0.62, "S149": 0.0, "H150": 0.04, "sum over the atoms from the gas": 0.05}, "gap_eV": {"r²SCAN+rVV10": 3.46, "HSE06-D3(BJ)": 4.24}, "dipole_e_Å": 0.25}, {"state": "the path's start", "is": "a minimum", "energy_eV": -0.37, "lengths_Å": {"H150–N127": 4.59, "Hf112–S149": 5.86, "S149–H150": 1.34, "Hf112–N127": 2.02}}, {"state": "saddle 1", "is": "a saddle", "energy_eV": -0.1, "lengths_Å": {"H150–N127": 1.48, "Hf112–S149": 4.33, "S149–H150": 1.55, "Hf112–N127": 2.15}, "angles_deg": {"S149–H150–N127": 173, "Hf112–N127–H150": 109, "H150–S149–Hf112": 24, "N127–Hf112–S149": 40}, "imaginary_wavenumber_per_cm": 561, "bonded_neighbours_Å": {"Hf112": "O98 1.95, O104 2.57, N139 2.03, N115 2.08, N127 2.15", "N127": "C128 1.46, C126 1.49, Hf112 2.15", "S149": "H151 1.34, H150 1.55", "H150": "S149 1.55"}, "bader_charges_e": {"Hf112": 2.53, "N127": -1.2, "S149": -0.35, "H150": 0.3}, "gap_eV": {"r²SCAN+rVV10": 4.14, "HSE06-D3(BJ)": 4.86}, "dipole_e_Å": 0.62}, {"state": "intermediate 1", "is": "a minimum", "energy_eV": -0.36, "lengths_Å": {"H150–N127": 1.06, "Hf112–S149": 4.78, "S149–H150": 2.21, "Hf112–N127": 2.28}}, {"state": "saddle 2", "is": "a saddle", "energy_eV": -0.07, "lengths_Å": {"H150–N127": 1.11, "Hf112–S149": 3.86, "S149–H150": 1.93, "Hf112–N127": 2.2}, "angles_deg": {"S149–H150–N127": 175, "Hf112–N127–H150": 97, "H150–S149–Hf112": 36, "N127–Hf112–S149": 52}, "imaginary_wavenumber_per_cm": 26, "bonded_neighbours_Å": {"Hf112": "O98 1.93, N139 2.01, N115 2.05, N127 2.20", "N127": "H150 1.11, C128 1.47, C126 1.49, Hf112 2.20", "S149": "H151 1.34", "H150": "N127 1.11"}, "bader_charges_e": {"Hf112": 2.5, "N127": -1.22, "S149": -0.56, "H150": 0.43}, "gap_eV": {"r²SCAN+rVV10": 3.21, "HSE06-D3(BJ)": 4.07}, "dipole_e_Å": 0.98, "other_bonds_since_the_reactants": "O104–Hf112 parted"}, {"state": "the path's end", "is": "a minimum", "energy_eV": -0.67, "lengths_Å": {"H150–N127": 1.02, "Hf112–S149": 2.67, "S149–H150": 2.33, "Hf112–N127": 2.35}, "bonded_neighbours_Å": {"Hf112": "O98 1.96, N139 2.01, N115 2.12, N127 2.35, S149 2.67, C116 2.80", "N127": "H150 1.02, C128 1.47, C126 1.49, Hf112 2.35", "S149": "H151 1.34, Hf112 2.67", "H150": "N127 1.02"}, "bader_charges_e": {"Hf112": 2.49, "N127": -1.15, "S149": -0.58, "H150": 0.41}, "gap_eV": {"r²SCAN+rVV10": 4.27, "HSE06-D3(BJ)": 4.98}, "dipole_e_Å": 1.03, "other_bonds_since_the_reactants": "O104–Hf112 parted"}, {"state": "the surface after the step", "is": "a minimum", "lengths_Å": {"Hf112–S149": 2.49}, "stiff_vibrations_per_cm": [2688, 3766], "bonded_neighbours_Å": {"Hf112": "O98 1.96, O104 2.50, N139 2.02, N115 2.07, S149 2.49, C114 2.86", "S149": "H151 1.34, Hf112 2.49"}, "bader_charges_e": {"Hf112": 2.48, "S149": -0.56}, "gap_eV": {"r²SCAN+rVV10": 3.99, "HSE06-D3(BJ)": 4.74}, "band_edges_from_the_vacuum_eV": {"r²SCAN+rVV10": {"highest_filled": -5.23, "lowest_empty": -1.24}, "HSE06-D3(BJ)": {"highest_filled": -5.81, "lowest_empty": -1.07}}, "dipole_e_Å": 0.26}, {"state": "the leaving gas", "is": "a molecule of C₃H₉N", "lengths_Å": {"H150–N127": 1.01}, "bonded_neighbours_Å": {"N127": "H150 1.01, C128 1.45, C126 1.45", "H150": "N127 1.01"}, "bader_charges_e": {"N127": -1.03, "H150": 0.33}, "homo_lumo_gap_eV": {"r²SCAN+rVV10": 5.15, "HSE06-D3(BJ)": 5.6}}]}, "structures": {"about": "Positions in Å of the reacting groups and the atoms that hold them, with the vacuum along +z. The slab is periodic in its plane, so two bonded atoms may be printed a cell apart. The minima and saddles are r²SCAN+rVV10's.", "the path's start": "O98 1.58 11.29 13.79; O104 4.61 11.71 14.20; Hf112 2.45 11.73 15.52; N115 2.84 13.78 15.89; C116 3.97 14.54 15.34; C125 -1.55 11.27 15.77; C126 -0.42 12.23 16.12; N127 0.78 11.59 16.65; C128 0.58 10.98 17.94; H129 -1.93 10.76 16.66; H130 -1.19 10.51 15.07; H131 -2.38 11.80 15.31; H132 -0.15 12.79 15.22; H133 -0.79 12.98 16.84; H134 1.53 10.61 18.33; H135 -0.11 10.12 17.90; H136 0.17 11.69 18.67; N139 3.59 10.42 16.58; S149 -1.73 7.64 15.92; H150 -2.31 8.21 16.99; H151 -1.90 6.40 16.39", "saddle 1": "O98 1.59 11.25 13.76; O104 4.59 11.67 14.22; Hf112 2.37 11.62 15.51; N115 2.78 13.63 15.90; C116 3.85 14.47 15.38; C125 -1.94 12.23 16.54; C126 -0.52 12.40 16.03; N127 0.46 11.36 16.45; C128 0.36 11.02 17.87; H129 -2.00 12.35 17.63; H130 -2.35 11.25 16.28; H131 -2.57 13.00 16.09; H132 -0.52 12.40 14.94; H133 -0.16 13.39 16.35; H134 1.19 10.37 18.15; H135 -0.57 10.48 18.08; H136 0.38 11.91 18.51; N139 3.47 10.35 16.64; S149 -1.04 8.96 15.37; H150 -0.21 10.17 15.86; H151 -0.80 8.26 16.48", "saddle 2": "O98 1.33 11.17 13.92; O104 4.87 11.50 14.19; Hf112 1.29 11.43 15.83; N115 1.96 13.32 16.22; C116 3.24 13.89 15.79; C125 -3.11 12.08 15.89; C126 -1.62 12.36 15.83; N127 -0.78 11.38 16.57; C128 -1.10 11.28 18.00; H129 -3.51 12.22 16.90; H130 -3.32 11.06 15.57; H131 -3.64 12.76 15.23; H132 -1.30 12.33 14.78; H133 -1.40 13.37 16.21; H134 -0.35 10.67 18.50; H135 -2.08 10.80 18.13; H136 -1.13 12.27 18.46; N139 2.28 10.19 17.05; S149 -1.34 8.64 15.38; H150 -1.04 10.39 16.15; H151 -1.14 7.99 16.54", "the path's end": "O98 1.21 11.15 13.93; O104 4.98 11.48 14.20; Hf112 0.71 11.18 15.82; N115 1.37 13.17 16.19; C116 2.82 13.01 16.00; C125 -3.49 12.37 15.93; C126 -1.99 12.59 15.94; N127 -1.27 11.76 16.95; C128 -1.46 12.21 18.34; H129 -3.96 12.66 16.87; H130 -3.73 11.33 15.72; H131 -3.94 12.98 15.14; H132 -1.59 12.32 14.95; H133 -1.73 13.63 16.12; H134 -0.96 11.50 19.01; H135 -2.52 12.25 18.60; H136 -1.02 13.19 18.48; N139 1.82 10.12 17.10; S149 -1.02 9.21 15.31; H150 -1.67 10.82 16.86; H151 -0.70 8.58 16.46"}, "notes_on_the_results": {"doubts": ["Another proposed path, which might be lower, came to nothing in DFT. The path has a hump, at which no saddle was found.", "At saddle 2 none of the step's own bonds is clearly forming or breaking: each is either well beyond a bond's length or little changed by the unstable mode, in which H151 moves most. So it's either a very loose saddle or that of another motion on the way, such as a group's turning. Values that rest on it are this path's, and a better path may lie lower."]}, "run_times": ["search for the lowest product with the learned potential PET-MAD and D3(BJ), 2 runs (151 to 161 atoms): 496 to 1,077 s each on 16 vCPUs (AMD EPYC, Intel Xeon).", "first guesses at the step's saddles with the learned potential PET-MAD and D3(BJ), 3 runs (151 to 161 atoms): 678 to 890 s each on 16 vCPUs (AMD EPYC, Intel Xeon).", "relaxations with a learned potential, and not DFT, 4 runs (138 to 151 atoms): 47 to 71 s each on one shared H100.", "checks of the proposed structures with the learned potential PET-MAD and D3(BJ), 4 runs (151 to 161 atoms): 67 to 571 s each on 8 vCPUs (AMD EPYC, Intel Xeon).", "r²SCAN+rVV10 relaxation in our DFT code, with the learned potential PET-MAD choosing the steps, 24 runs (112 to 151 atoms): 32 to 327 s each on 16 vCPUs (AMD EPYC, AMD EPYC 9755, Intel Xeon, Intel Xeon 6975P-C).", "r²SCAN+rVV10 single point in our DFT code, with a search for lower electronic states, 34 runs (112 to 151 atoms): 43 to 431 s each on 16 vCPUs (AMD EPYC, AMD EPYC 9755, Intel Xeon, Intel Xeon 6975P-C).", "r²SCAN+rVV10 relaxation of a molecule in our DFT code, with the learned potential PET-MAD choosing the steps (49 atoms): 60 s on 16 vCPUs (AMD EPYC).", "r²SCAN+rVV10 single point of a molecule in our DFT code, with a search for lower electronic states (49 atoms): 68 s on 16 vCPUs (AMD EPYC).", "search for the step's paths with the learned potential PET-MAD and D3(BJ), 2 runs (151 atoms): 8,316 to 14,672 s each on 16 vCPUs (AMD EPYC, Intel Xeon).", "searches for saddles and their ends with a learned potential, and not DFT, 6 runs (151 atoms): 32 to 356 s each on one shared H100.", "turning groups about their bonds, with no energies, 2 runs: 2 to 3 s each on 4 vCPUs (AMD EPYC).", "r²SCAN+rVV10 relaxation of a molecule in our DFT code, with the learned potential PET-MAD choosing the steps, 4 runs (3 to 13 atoms): 14 to 76 s each on 8 vCPUs (AMD EPYC, Intel Xeon).", "r²SCAN+rVV10 single point of a molecule in our DFT code, with a search for lower electronic states, 4 runs (3 to 13 atoms): 20 to 40 s each on 8 vCPUs (AMD EPYC, Intel Xeon).", "r²SCAN+rVV10 search for saddles and their ends in our DFT code, with the learned potential PET-MAD choosing the steps, 2 runs (151 atoms): 2,845 to 3,105 s each on 16 vCPUs (AMD EPYC).", "rev-vdW-DF2 single point in our DFT code, with a search for lower electronic states, 2 runs (138 to 148 atoms): 75 to 78 s each on 16 vCPUs (AMD EPYC, Intel Xeon).", "RPBE single point in our DFT code, with a search for lower electronic states, 2 runs (138 to 148 atoms): 64 to 90 s each on 16 vCPUs (Intel Xeon, Intel Xeon Platinum 8488C).", "HSE06-D3(BJ) single point in our DFT code, with a search for lower electronic states (138 atoms): 332 s on 16 vCPUs (Intel Xeon 6975P-C).", "ωB97M-V single point in our DFT code, with a search for lower electronic states (138 atoms): 1,968 s on 16 vCPUs (Intel Xeon).", "rev-vdW-DF2 single point of a molecule in our DFT code, with a search for lower electronic states, 2 runs (3 to 13 atoms): 12 to 15 s each on 8 vCPUs (AMD EPYC).", "RPBE single point of a molecule in our DFT code, with a search for lower electronic states, 2 runs (3 to 13 atoms): 6 to 9 s each on 8 vCPUs (AMD EPYC).", "HSE06-D3(BJ) single point of a molecule in our DFT code, with a search for lower electronic states, 2 runs (3 to 13 atoms): 11 to 19 s each on 8 vCPUs (AMD EPYC).", "ωB97M-V single point of a molecule in our DFT code, with a search for lower electronic states, 2 runs (3 to 13 atoms): 30 to 52 s each on 8 vCPUs (AMD EPYC).", "HSE06-D3(BJ) single point in our DFT code, with a search for lower electronic states (148 atoms): 20 s on one H200.", "ωB97M-V single point in our DFT code, with a search for lower electronic states (148 atoms): 35 s on one H200.", "rev-vdW-DF2 single points on 5 structures in our DFT code, with a search for lower electronic states, 2 runs (151 atoms): 561 to 637 s each on 16 vCPUs (Intel Xeon).", "RPBE single points on 5 structures in our DFT code, with a search for lower electronic states, 2 runs (151 atoms): 170 to 267 s each on 16 vCPUs (AMD EPYC).", "HSE06-D3(BJ) single points on 5 structures in our DFT code, with a search for lower electronic states (151 atoms): 3,710 s on 16 vCPUs (Intel Xeon).", "a run of our DFT code that needed more memory (151 atoms): 3,100 s on 16 vCPUs (AMD EPYC).", "ωB97M-V single points on 5 structures in our DFT code, with a search for lower electronic states (151 atoms): 6,655 s on 32 vCPUs (AMD EPYC 9755).", "r²SCAN+rVV10 force constants by finite differences in our DFT code, 10 runs (138 to 151 atoms): 1,038 to 2,263 s each on 16 vCPUs (AMD EPYC, Intel Xeon).", "r²SCAN+rVV10 force constants by finite differences in our DFT code, 2 runs (3 to 13 atoms): 31 to 155 s each on 8 vCPUs (AMD EPYC).", "HSE06-D3(BJ) single points on 5 structures in our DFT code, with a search for lower electronic states (151 atoms): 132 s on one H100.", "ωB97M-V single points on 5 structures in our DFT code, with a search for lower electronic states (151 atoms): 180 s on one H100."]}